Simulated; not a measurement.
{"formula": "CeCo9Ga4", "space_group": "I4/mcm", "property": "relaxed structure and formation energy", "method": {"name": "r²SCAN", "program": "dft", "known_error": "On magnetic metals in our tests, it missed measured formation enthalpies by 0.08 eV per atom and volumes by 2% on average. Its competing phases and elements may have used any of our builds. Put on one zero, their energies agreed within 0.13 meV per atom in nine of ten, but about one magnetic run in fifty ended in another state."}, "notes": ["A learned potential took the relaxation's first steps, and DFT finished it. No distortion of lower symmetry was looked for, except any that an order of spins or orbitals brings, so the crystal may be unstable against one.", "The hull is built from a list of measured and predicted phases of these elements, in the same method. Most of those were relaxed by a learned potential and then loosely by DFT, which in a few left the potential's cell as it was.", "In our tests the cohesive energies of 22 transition metals missed by 0.4 eV per atom on average, and a compound carries its elements' errors in proportion.", "The states at the Fermi level are averaged over about 0.1 eV.", "A label such as Co1 counts that element's sites, in the structure's order.", "The formation energy is relative to fcc Ce, ferromagnetic fcc Co (lower in r²SCAN than its usual form) and α-Ga.", "Our list of phases has no other structure of this formula, so none was compared.", "r²SCAN leaves the 4f electron of trivalent Ce at the Fermi level, which can make an insulator a metal. A partly filled 4f shell has several states in r²SCAN, and a calculation can end in one that is up to 0.1 eV per atom above the lowest. r²SCAN puts the magnetic metals Cr, Fe and Co too low in energy beside many of their compounds, so one that has been made can seem unstable, most of all where that element is among its competing phases. In our tests, the formation energies of CoSb, Co₂P, Zr₂Co, HfCo₂, FeGe, FeSi and Cr₃Si lay about 0.1 to 0.2 eV per atom above measured ones, but those of Pt's alloys with Cr or Fe (CrPt₃, FePt, FePt₃ and Fe₃Pt) lay about as far below.", "r²SCAN can give a metal moments that are too large, or that the real one lacks, and can choose the wrong order.", "The moment on Ce is the spin alone, without the orbital moment, which opposes the spin and is usually larger."], "structure": {"cell": {"a": 8.035, "c": 11.568}, "sites": [["Ce", "4a", 0, 0, 0.25], ["Co", "4d", 0, 0.5, 0], ["Co", "16k", 0.0583, 0.1977, 0], ["Co", "16l", 0.1105, 0.6105, 0.3262], ["Ga", "16l", 0.183, 0.683, 0.1268]], "relaxed_in": "r²SCAN", "before_relaxation": {"source": "a calculated one from the Materials Project", "space_group": "I4/mcm", "cell": {"a": 7.961, "c": 11.66}, "sites": [["Ce", "4a", 0, 0, 0.25], ["Co", "4d", 0, 0.5, 0], ["Co", "16k", 0.0616, 0.2008, 0], ["Co", "16l", 0.1133, 0.6133, 0.3247], ["Ga", "16l", 0.1807, 0.6807, 0.1242]]}}, "values": {"formation_energy_eV_per_atom": -0.168, "energy_above_hull_meV_per_atom": 43, "cohesive_energy_eV_per_atom": 4.3, "band_gap_eV": 0.0, "states_at_fermi_level_per_eV_per_atom": 1.01, "unenhanced_sommerfeld_coefficient_mJ_per_K2_per_mol_of_atoms": 2.38, "density_g_per_cm3": 8.44, "volume_Å3_per_atom": 13.34, "magnetic_order": "ferrimagnetic", "kind_of_order_is_decided_in_this_method": true, "net_moment_μB_per_formula_unit": 13.11, "dimensions_of_bonding": 3, "is_polar": false, "nearest_neighbours_Å": {"Co–Co": 2.34, "Co–Ga": 2.41, "Ce–Ga": 3.27}, "neighbours": {"Ce": "8 Ga at 3.27 Å and 16 Co (8 at 3.33 and 8 at 3.37 Å)", "Co1": "8 Co (4 at 2.37 and 4 at 2.47 Å) and 4 Ga at 2.55 Å [icosahedron]", "Co2": "6 Co at 2.34 to 2.77 Å, 4 Ga (2 at 2.55 and 2 at 2.61 Å) and 2 Ce at 3.33 Å [1 more Co at 3.31 Å]", "Co3": "6 Co at 2.37 to 2.57 Å, 4 Ga (1 at 2.41, 1 at 2.45 and 2 at 2.49 Å) and 2 Ce at 3.37 Å", "Ga": "9 Co at 2.41 to 2.61 Å, 2 Ga at 2.93 and 3.23 Å and 2 Ce at 3.27 Å"}, "lowest_mixture_of_other_formulas": [{"formula": "Co", "share_of_atoms": 0.5}, {"formula": "CoGa", "space_group": "Pm-3m", "share_of_atoms": 0.286, "formation_energy_eV_per_atom": -0.189, "structure_is_from": "the Materials Project"}, {"formula": "CeGa2", "space_group": "I4_1/amd", "share_of_atoms": 0.214, "formation_energy_eV_per_atom": -0.733, "structure_is_by_analogy": true}], "energy_above_that_mixture_meV_per_atom": 43}, "notes_on_the_results": {"notes": ["The relaxed crystal is itself among the listed phases, one from the Materials Project, and the Materials Project or the COD lists a sample in its space group."]}, "run_times": {"relaxation_and_ground_state": ["r²SCAN single point (28 atoms, 3×3×3 k-mesh, spin-polarised): 3.3 min on 4 vCPUs (Intel Xeon).", "r²SCAN single point, 31 runs (spin-polarised): from 45 s to 12 min (both of those: 28 atoms, 5×5×5 k-mesh, light settings) on 16 vCPUs, summing to 2.0 h.", "r²SCAN single point, 4 runs (28 atoms, 5×5×5 k-mesh, spin-polarised, light settings): 5.6 to 30 min each on 32 vCPUs, summing to 60 min.", "r²SCAN relaxation, 3 runs (28 atoms, 5×5×5 k-mesh, spin-polarised): from 3.5 min (7 steps) to 30 min (13 steps) on 16 vCPUs, summing to 37 min.", "r²SCAN single point (28 atoms, 5×5×5 k-mesh, light settings): 34 s on 4 vCPUs (Intel Xeon).", "r²SCAN single point, 52 runs (28 atoms, 5×5×5 k-mesh, spin-polarised, light settings): 13 s to 6.6 min each on 16 vCPUs, summing to 84 min.", "r²SCAN single point, with its SCF unconverged (28 atoms, 5×5×5 k-mesh, spin-polarised, light settings): 8.4 min on 16 vCPUs (AMD EPYC).", "r²SCAN relaxation (28 atoms, 245 k-points, spin-polarised, 5 steps): 2.4 min on 16 vCPUs (Intel Xeon).", "r²SCAN single point with band energies (28 atoms, 6×6×6 k-mesh, bands at 59 k-points, spin-polarised): 95 s on 16 vCPUs (AMD EPYC).", "Together these used 100 vCPU-hours."]}}